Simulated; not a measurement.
{"formula": "HfSiO4", "space_group": "I4_1/amd", "property": "point defect", "of": {"defect": "Al on Hf's site"}, "method": {"name": "r²SCAN supercell at one k-point, searched from several starting structures in PBEsol, relaxed in VASP, given its energies by single points in our DFT code, corrected for its size, and set against HSE06's band edges, with VASP's changes of energy in a larger supercell of 252 atoms", "program": "VASP 6.6.1 for the supercells' structures, with our DFT code for their energies, our DFT code for the band edges and the permittivity, and pydefect 0.10.1 for the correction", "known_error": "Twenty-four acceptors' levels were 0.26 eV from measured ones on average, and mostly too deep, and localised holes were up to 0.8 eV too deep; formation energies were 0.5 eV off for Schottky and Frenkel pairs, nearly all in halides, and a like calculation of neutral oxygen vacancies was 0.8 eV off; those tests had no larger supercell, with which 21 acceptors' error fell from 0.22 to 0.16 eV. All those tests but the oxygen vacancies' had VASP's energies for the supercells, and not our DFT code's. The cells weren't relaxed again in our DFT code, which would usually change the energies only slightly. A capture's relaxation and emission peak are more sensitive to that."}, "notes": ["Charges from +1 to −1 were calculated, in a supercell of 96 atoms whose images lie 11.1 Å apart. There, at one mean-value k-point, away from Γ, VASP relaxed twelve defect structures with PBEsol, and then, with r²SCAN, the best at each charge that the defect held. A relaxation stops, often at its first step in the second functional, once it is predicted to gain under 4 meV more in the first or 8 meV in the second, and that gain is counted. One that runs out of steps may have up to 50 meV left. The size correction (after Kumagai and Oba) uses a static permittivity of 11.6.", "The remaining notes are on the crystal's structure and ground state.", "The gap in r²SCAN is typically 20 to 30% too narrow, by our tests."], "caution": "Some of these results are doubtful; see the notes after them.", "values": {"host_band_gap_eV": 7.24, "stable_charges": [1, 0, -1], "transition_levels": [{"charges": "+1/0", "above_valence_band_eV": null, "below_conduction_band_eV": null}, {"charges": "0/-1", "above_valence_band_eV": 1.37, "below_conduction_band_eV": 5.87, "kind": "hole localised at the defect"}], "formation_energy_with_fermi_level_at_valence_band_top_eV": {"+1": 3.15, "0": 3.53, "-1": 4.91}, "formation_energy_with_fermi_level_in_mid_gap_eV": 1.28, "growth_for_these_energies": {"favours_the_defect": "most", "chemical_potentials_from_elements_at_0_K_eV": {"Al": -6.64, "Hf": -9.44}, "in_equilibrium_with": ["O₂ gas at 1000 K and 1 bar", "solid SiO₂ from the Materials Project", "solid Al₂SiO₅ from the Materials Project"]}, "unpaired_electrons": {"+1": 0, "0": 1, "-1": 0}, "capture_of_a_carrier": {"charge_before": 0, "captures": "electron", "zero_phonon_line_eV": 5.87, "relaxation_energy_eV": 1.19, "mean_phonon_energy_meV": 75, "huang_rhys_factor": 15.8, "classical_barrier_to_nonradiative_capture_eV": 4.61, "emission_peak_if_radiative_eV": 4.68, "emission_width_at_300_K_eV": 0.74}}, "structure": {"origin_choice": 2, "cell": {"a": 6.582, "c": 5.971}, "sites": [["Hf", "4a", 0, 0.75, 0.125], ["Si", "4b", 0, 0.25, 0.375], ["O", "16h", 0, 0.0654, 0.1949]], "relaxed_in": "r²SCAN", "starting_structure": "a measured one from the Crystallography Open Database"}, "ground_state": {"method": "r²SCAN", "program": "our DFT code", "energy_above_hull_meV_per_atom": 0, "magnetic_order": "none"}, "notes_on_the_results": {"notes": ["Aligned by the mean electrostatic potential, HSE06's valence-band top lies 0.81 eV below r²SCAN's, and its conduction-band bottom 0.50 eV above r²SCAN's, whose gap is 5.94 eV with the supercell's settings. These values leave out spin–orbit coupling, which hardly changes the ground state's gap. Unless it is said below, a deep level stays put while those edges move, so its depth changes by that edge's shift.", "The formation energies and levels are from single points in our DFT code with r²SCAN, at the same k-point, on the structures that VASP relaxed: the perfect cell's and the defect's at charges of +1 and −1, and also as the trapped hole distorts it. The elements' energies are our DFT code's too, as the chemical potentials are. The structures, the spins, the orbitals that decide which states count, the changes in the larger supercell and the relaxation that follows a capture are VASP's. So are r²SCAN's own gap and band edges above, and the energy by which the perfect crystal traps a carrier, which therefore compares only roughly with the energies here.", "With r²SCAN, VASP also relaxed the states that are stable or nearly so in a larger supercell, of 252 atoms whose images lie 14.5 Å apart, and corrected them likewise. That changed their energies by −0.02 eV at +1, −0.07 eV at 0 with the hole trapped and −0.08 eV at −1. The results include those changes, while the structures, the relaxation that follows a capture and any other state's energy are the first cell's. Counting from the valence-band top, the first cell alone gave (+1/0) unsettled at 0.43 eV; (0/−1) at 1.38 eV.", "The level (+1/0) isn't settled, since if the localised hole comes out too deep, it comes out too near the valence band. The crossing (+1/−1) doesn't depend on that, and lies 0.88 eV above the valence-band top. At the level (0/−1) the hole is localised on a single O (one with 1 Al, 1 Hf and 1 Si neighbours). Its energy is taken from the orbital that it empties, in the distorted cell with that orbital filled, since r²SCAN would spread it out, and moves with the valence-band top from r²SCAN to HSE06.", "At a charge of −1, it has 7 O at 1.98 to 2.46 Å, where Hf had 8 O at 2.12 to 2.26 Å (of which 1 O is now 2.51 Å away). At a charge of +1, it has 6 O at 1.88 to 2.12 Å, where Hf had 8 O at 2.12 to 2.26 Å (of which 2 O are now 2.67 to 2.86 Å away), and lies 0.4 Å off the site, and one O atom has moved 1.0 Å off its site. At a charge of 0 the defect has the localised hole. 70% of its orbital is on one O, with 16% in all on two more O nearby. The first O's bond to Si, of 1.61 Å, lengthens by 0.05 Å, its bond to Hf, of 2.07 Å, lengthens by 0.08 Å, and its bond to Al, of 2.21 Å, lengthens by 0.68 Å. The O moves 0.40 Å relative to those neighbours.", "At a charge of 0 the defect can capture an electron from the conduction-band bottom, which frees 5.87 eV. The atoms then move, and give 1.19 eV to phonons, so the emission peaks at 4.68 eV. Of that relaxation, 0.35 eV is the correction for the cell's size, mostly for the ions' polarisation beyond it. The motion and its forces are only those within the cell. By the forces that set off that motion, the phonons' mean energy is 75 meV, and so the Huang–Rhys factor is 16. That makes the band 0.70 eV wide at half its height in the cold, and 0.74 eV at 300 K. The two states' parabolas cross 4.6 eV up, which is the classical barrier to capture without light. Any error in HSE06's gap passes into these energies. Stiff modes rule the phonons' mean energy, so the Huang–Rhys factor is a lower bound. The electron is taken from its band's edge, though by this method it first traps itself in this crystal, by 0.55 eV, which would lower the zero-phonon line by as much. In our tests in GaN, this method's emission peaks were 0.15 to 0.9 eV too low.", "By this method a hole also traps itself in the perfect crystal, by 0.36 eV, so no more than the rest of its depth binds it to the defect.", "These numbers aren't settled, and are only for information. Counted from the valence-band top, the runs put the level (+1/0) at 0.38 eV.", "O₂ is taken as no richer than at 1000 K and 1 bar, and all else is at 0 K. With the Fermi level less than 2.34 eV below the conduction-band bottom its energy is below zero, so it would form until it had pushed the Fermi level back.", "The charge 0 may not be stable, since its hole moves with a band edge that may lie far beyond HSE06's. This Al has no valence electron left to give once the defect's charge is −1, so at +1 the further holes are on the host's atoms, some of which may have formed a new bond. Only the nearest neighbours are listed, so longer bonds may be left out. HSE06 often makes so wide a gap too narrow, by a few tenths of an eV or, in the widest, by over 2 eV, so levels may lie further from one edge or both than is given, and one just inside the true gap may be missed. The edges' error also passes into the formation energies of charged states, and of those with a shallow or localised carrier."]}, "run_times": {"this_property": ["Our DFT code, r²SCAN single point, 5 runs: from 4 s (12 atoms, 4×4×4 k-mesh) to 47 s (96 atoms, 1 k-point, charged cell) on 4 vCPUs, summing to 2.9 min.", "Our DFT code, HSE06 single point with band energies (12 atoms, 45 k-points, bands at 6 k-points): 41 s on 16 vCPUs (AMD EPYC).", "Our DFT code, r²SCAN single point with band energies, 2 runs (12 atoms, 192 k-points): 10 s (bands at 4 k-points) and 11 s (bands at 18 k-points) on 4 vCPUs.", "Our DFT code, r²SCAN DFPT Γ-point phonons, permittivity and Born charges with their ground state (12 atoms, 4×4×4 k-mesh, further k-points of its own for the field's response): 31 s on 4 vCPUs (AMD EPYC 9R45).", "pydefect, finite-size charge corrections, 23 runs: 1 to 5 s each on 4 vCPUs, summing to 61 s.", "Its runs, timed or not, include those on the perfect crystal, and any on an element, but not those behind its hull of competing phases."]}}